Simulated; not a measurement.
{"formula": "Ba3WO6", "space_group": "R-3", "property": "refractive index and optical absorption", "method": {"name": "r²SCAN by independent particles, moved to HSE06's gap, without excitons, local fields, phonons or spin–orbit coupling", "program": "dft", "known_error": "In our tests on 54 crystals with direct gaps over 1.2 eV, it missed the refractive index measured below the gap by 3% on average, while Abbe numbers were about a quarter too high, and absorption near the edge was often only half the measured."}, "notes": ["If p, d or f levels of W form a band edge, spin–orbit coupling mixes them, which can brighten a weak or forbidden transition, though not one that parity forbids.", "The onsets share the error of HSE06's gap. In our tests on 35 oxides of early transition metals to which it gave over 4 eV, HSE06's gap was always wider than the measured one, mostly an edge of absorption, by 1.0 eV on average.", "Coordinates of k are in the reciprocal axes of the conventional cell.", "The remaining notes are on the crystal's structure and ground state.", "In a wide-gap oxide of Ti, V, Nb, Ta, Mo or W, the gap in r²SCAN is typically 0 to 15% below the measured edge of absorption, by our tests."], "values": {"refractive_index_at_long_wavelengths": 1.97, "electronic_permittivity": 3.87, "refractive_index_at_589_nm": 2.02, "refractive_index_at_589_nm_by_polarisation": {"across c": 2.03, "along c": 2.0}, "birefringence_at_long_wavelengths": 0.021, "birefringence_at_589_nm": 0.022, "abbe_number": 27, "onset_of_direct_absorption_at_1_per_μm_eV": 4.69, "onset_above_band_gap_eV": 0.23, "onset_of_direct_absorption_at_10_per_μm_eV": 5.02, "direct_absorption_at_589_nm_per_μm": 0, "efficiency_of_an_ideal_solar_cell_0.5_μm_thick_by_direct_absorption_percent": 0.0}, "structure": {"cell": {"a": 10.314, "c": 12.033}, "sites": [["Ba", "18f", 0.0392, 0.269, 0.2076], ["W", "3a", 0, 0, 0], ["W", "3b", 0, 0, 0.5], ["O", "18f", 0.0245, 0.1633, 0.9059], ["O", "18f", 0.0229, 0.1674, 0.4105]], "relaxed_in": "r²SCAN", "starting_structure": "a calculated one from the Alexandria database"}, "ground_state": {"method": "r²SCAN", "program": "dft", "energy_above_hull_meV_per_atom": 66, "magnetic_order": "none"}, "notes_on_the_results": {"notes": ["Every transition is moved up by 1.02 eV, which makes the least direct gap 4.48 eV, as in HSE06. That is also its band gap, to within 0.02 eV.", "The transition across r²SCAN's least direct gap, at the zone-boundary point k = (0.5, 0.5, 0), is forbidden or nearly so: its Kane energy 2|p|²/m is under 0.01 eV. The first transition at that point whose mean Kane energy is 1 eV or more lies 1.03 eV higher.", "The polarisations' onsets lie close together: their spread, from where one reaches 1 per μm to where all do, is 0.04 eV.", "Up to 11 eV, the mean ε₂, smoothed by 0.1 eV, has peaks of 7.1 at 5.8 eV and 3.5 at 7.1 eV.", "The remaining notes are on the crystal's structure and ground state.", "The crystal lies 66 meV per atom above another structure of this formula, one built by analogy with a form of Sr₃WO₆, in space group P1."]}, "run_times": {"this_property": ["HSE06 single point with band energies (20 atoms, 3×3×3 k-mesh, bands at 4 k-points): 35 s on 16 vCPUs (AMD EPYC).", "r²SCAN single point with independent-particle optics (20 atoms, 54 k-points, 193 bands, k·p interpolation between the k-points): 74 s on 4 vCPUs (AMD EPYC).", "r²SCAN single point with independent-particle optics (20 atoms, 54 k-points, 1 k-point for the optics, 76 empty bands): 25 s on 4 vCPUs (AMD EPYC).", "Together these used 16 vCPU-minutes."]}}